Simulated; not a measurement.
{"material": "I-43d Y₂C₃(110) on Pnma Cr₃C(010)", "family": "joints between two conductors", "design": {"substrate": "Cr3C", "film": "Y2C3", "fit": 1}, "method": "One abrupt interface between two stoichiometric slabs in vacuum, at 0 K, with the film strained to the substrate. Indices are on the axes of each space group's standard setting. Each crystal was relaxed beforehand in r²SCAN+rVV10 in VASP. The learned potential PET-MAD ranked its faces and endings, and with D3 chose the arrangement, and but for magnetic metals and some other magnets set the film's thinning and inner displacements and each slab's far face, which DFT holds as they are. r²SCAN+rVV10 in our DFT code (PAW, 480 eV, dipole correction) relaxed up to 6 Å on each side of the interface, and the same atoms of each slab alone, for up to three pairs of endings. The values are those of the pair with the highest work of separation less the cost of its two cuts, which is the potential's.", "check_against_measurements": {"summary": "The works were compared with published values for 30 pairs. The 6 pairs of solid elements, whose values rest on estimated surface energies, were 0.27 J/m² off (root mean square), but the 24 of a metal on a carbide, nitride or boride, mostly measured as liquid drops and then raised by 28% (the median by which the solid metals' calculated surface energies exceed their liquids' measured surface tensions), were 1.3 J/m² too high on average, and their differences hardly beat predicting none (1.15 against 1.26 J/m²). The work functions of 41 faces, nearly all of elements, were 0.31 eV off, and 0.11 eV too low on average. Works between other compounds, and the distance, are unchecked. About a fifth of the library was added after this comparison: most of its magnets, ordered alloys and semimetals, every crystal of over 24 atoms, and those with Pr, Nd or a noble gas.", "properties": {"work of separation": {"bar": "missed, with an error in a change of 1.18 J/m², against a bar of 0.45 and 1.44 for predicting no change", "least_change_taken_as_resolved": "1.45 J/m²"}, "contact potential": {"bar": "missed, with an error in a change of 0.41 eV, against a bar of 0.30 and 0.82 for predicting no change", "least_change_taken_as_resolved": "0.45 eV"}}}, "known_limit": "Where a line on other endings gives only their values, their warnings weren't printed. Such an ending may have a field, charge in its bands, next to no gap or rearranged atoms, as about half of those in a test of junctions did.", "warnings": ["Nothing tests whether the two crystals would react, or whether this interface could be grown. Other faces, endings or oxygen contents can give very different values."], "caution": "Some of these results are doubtful; see the notes after them.", "substrate": {"formula": "Cr3C", "space_group": "Pnma", "lattice_lengths_A": [5.187, 6.558, 4.47], "face": "(010)", "cells_in_the_ending": 1, "outer_planes_before_relaxing": "Cr₂, Cr₂ at 0.7 Å, Cr₂C₂ at 2.0 Å", "bare_work_function_eV": 4.73}, "film": {"formula": "Y2C3", "space_group": "I-43d", "lattice_lengths_A": [8.221, 8.221, 8.221], "face": "(110)", "cells_in_the_ending": 1, "outer_planes_before_relaxing": "C, Y at 0.3 Å, C₃ at 1.1 Å, C at 1.5 Å", "note": "The lattice lengths are the unstrained crystal's, and the bare levels the strained film's.", "bare_work_function_eV": 2.79}, "fit": "2 cells of Y₂C₃(110) on 4 of Cr₃C(010), with [1-11] along [101], in 92.7 Å² and 208 atoms; the film is strained by +1.1% and −4.0% in the plane and +2.1% along its normal", "values": {"work_of_separation_J_per_m2": 4.07, "shortest_distance_across_A": 1.87, "contact_potential_eV": -1.94}, "standard_errors": {}, "definitions": {"work_of_separation_J_per_m2": "The energy to part the interface into two relaxed slabs, with the film still strained.", "shortest_distance_across_A": "The shortest distance between an atom of the substrate and one of the film.", "contact_potential_eV": "The film's work function less the substrate's, on the bare faces that join."}, "search": ["the learned potential PET-MAD, with D3's dispersion, relaxed 126 placings of 9 pairs of endings, and has a work of separation of 4.19 J/m² for this one", "Cr₃C ends, before relaxing and in one cell of its face, in Cr₂, Cr₂ at 0.7 Å, Cr₂C₂ at 2.0 Å", "Y₂C₃ ends, before relaxing and in one cell of its face, in C, Y at 0.3 Å, C₃ at 1.1 Å, C at 1.5 Å"], "other_endings": ["in the same DFT with Y₂C₃ ending in Y₂C, Y at 0.6 Å, C₃ at 1.4 Å, C at 1.7 Å, which ranks 0.36 J/m² behind: contact potential −1.79 eV and work of separation 3.69 J/m² (its joined cell's furthest atom, of Y, moved 2.42 Å; less sure, for a rearranged joined cell and a slab that may have changed form)", "in the same DFT with Cr₃C ending in Cr₂, Cr₂C₂ at 1.3 Å, Cr₂ at 2.6 Å, which ranks 0.57 J/m² behind: contact potential −1.52 eV and work of separation 3.78 J/m² (its joined cell's furthest atom, of C, moved 1.91 Å; less sure, for a rearranged joined cell, a rearranged bare slab and a slab that may have changed form)"], "bonding": "shortest distance across 1.87 Å (C–Cr, the film's atom first); contacts within 1.17 times their covalent radii and 0.7 Å of both atoms' shortest: C–Cr 25.9 per nm² at 1.87–2.29 Å, Y–Cr 3.2 per nm² at 2.75–3.34 Å", "structure": {"cell_A": [[4.47, 5.187, 0.0], [-8.94, 10.374, 0.0], [0.0, 0.0, 38.4]], "symbols": "Cr Cr C C Cr Cr Cr Cr Cr Cr C C Cr Cr Cr Cr Cr Cr C C Cr Cr Cr Cr Cr Cr C C Cr Cr Cr Cr Cr Cr C C Cr Cr Cr Cr Cr Cr C C Cr Cr Cr Cr Cr Cr C C Cr Cr Cr Cr Cr Cr C C Cr Cr Cr Cr Cr Cr C C Cr Cr Cr Cr Cr Cr C C Cr Cr Cr Cr Cr Cr C C Cr Cr Cr Cr Cr Cr C C Cr Cr Cr Cr Cr Cr C C Cr Cr Cr Cr Cr Cr C C Cr Cr Cr Cr Cr Cr C C Cr Cr Cr Cr Cr Cr C C Cr Cr Cr Cr Y Y C Y C C C C Y C Y Y C Y C C C C Y C Y Y C Y C C C C Y C Y Y C Y C C C C Y C Y Y C Y C C C C Y C Y Y C Y C C C C Y C Y Y C Y C C C C Y C Y Y C Y C C C C Y C", "substrate_atoms": 128, "positions_from_the_learned_potential_A": [[-0.65, 10.29, 7.36], [-1.59, 7.69, 7.36], [-4.28, 8.47, 7.39], [-2.43, 5.88, 7.39], [-3.78, 6.84, 8.38], [-2.92, 9.43, 8.37], [-0.71, 8.69, 9.26], [-1.52, 6.1, 9.25], [-3.76, 5.34, 10.45], [-2.94, 7.94, 10.45], [-0.29, 7.11, 10.49], [-1.94, 9.71, 10.49], [-1.52, 6.09, 11.76], [-0.71, 8.68, 11.76], [-2.95, 9.47, 12.49], [-3.76, 6.88, 12.49], [-0.69, 10.24, 13.76], [-1.55, 7.65, 13.76], [-4.15, 8.43, 13.76], [-2.55, 5.84, 13.76], [-3.78, 6.85, 15.01], [-2.89, 9.45, 15.0], [-0.69, 8.74, 15.81], [-1.61, 6.11, 15.83], [-3.85, 5.37, 17.22], [-2.9, 7.95, 17.06], [-0.41, 7.16, 17.02], [-1.84, 9.81, 17.09], [-1.35, 5.99, 18.41], [-0.87, 8.61, 18.41], [-3.1, 9.72, 18.99], [-3.12, 7.28, 19.28], [-5.12, 10.29, 7.36], [-6.06, 7.69, 7.36], [-4.28, 13.66, 7.39], [-2.43, 11.07, 7.39], [-3.78, 12.03, 8.38], [-7.39, 9.43, 8.37], [-5.18, 8.69, 9.26], [-1.52, 11.28, 9.25], [-3.76, 10.53, 10.45], [-2.94, 13.13, 10.45], [-4.76, 7.11, 10.49], [-6.41, 9.71, 10.49], [-1.52, 11.28, 11.76], [-5.18, 8.68, 11.76], [-7.42, 9.47, 12.49], [-3.76, 12.06, 12.49], [-5.16, 10.24, 13.76], [-6.02, 7.65, 13.76], [-4.15, 13.62, 13.76], [-2.55, 11.03, 13.76], [-3.77, 12.07, 15.01], [-7.38, 9.46, 15.0], [-5.13, 8.77, 15.7], [-1.54, 11.33, 15.75], [-3.68, 10.62, 16.99], [-2.9, 13.18, 17.06], [-4.74, 7.18, 16.86], [-6.38, 9.72, 16.96], [-1.46, 11.54, 18.3], [-5.11, 8.7, 18.16], [-7.18, 9.67, 19.19], [-3.81, 12.17, 19.1], [3.82, 5.1, 7.36], [-6.06, 12.88, 7.36], [0.19, 3.29, 7.39], [-6.9, 11.07, 7.39], [0.68, 1.66, 8.38], [1.55, 4.25, 8.37], [-5.18, 13.88, 9.26], [-5.99, 11.28, 9.25], [-8.23, 10.53, 10.45], [1.53, 2.75, 10.45], [-4.76, 12.3, 10.49], [2.53, 4.52, 10.49], [-5.99, 11.28, 11.76], [-5.18, 13.87, 11.76], [1.52, 4.28, 12.49], [0.71, 1.69, 12.49], [3.78, 5.06, 13.76], [-6.02, 12.84, 13.76], [0.32, 3.25, 13.76], [-7.02, 11.03, 13.76], [0.69, 1.69, 15.02], [1.54, 4.26, 15.03], [-5.16, 13.92, 15.79], [-6.0, 11.36, 15.78], [-8.22, 10.51, 17.0], [1.55, 2.75, 17.16], [-4.72, 12.4, 17.02], [2.51, 4.54, 16.99], [-5.83, 11.22, 18.19], [-5.11, 14.08, 18.34], [1.1, 4.37, 18.92], [0.49, 1.43, 18.9], [-0.65, 5.1, 7.36], [-1.59, 2.51, 7.36], [0.19, 8.47, 7.39], [2.04, 5.88, 7.39], [0.68, 6.84, 8.38], [-2.92, 4.25, 8.37], [-0.71, 3.51, 9.26], [2.95, 6.1, 9.25], [0.71, 5.34, 10.45], [1.53, 7.94, 10.45], [-0.29, 1.93, 10.49], [-1.94, 4.52, 10.49], [2.95, 6.09, 11.76], [-0.71, 3.5, 11.76], [-2.95, 4.28, 12.49], [0.71, 6.88, 12.49], [-0.69, 5.06, 13.76], [-1.55, 2.46, 13.76], [0.32, 8.43, 13.76], [1.92, 5.84, 13.76], [0.66, 6.87, 15.01], [-2.94, 4.27, 15.06], [-0.71, 3.53, 15.82], [2.88, 6.14, 15.77], [0.65, 5.4, 17.03], [1.41, 7.95, 17.14], [-0.29, 1.9, 16.95], [-2.03, 4.52, 17.04], [2.88, 6.07, 18.29], [-0.84, 3.37, 18.28], [-2.7, 4.22, 19.19], [0.84, 7.03, 19.33], [-1.47, 5.24, 31.02], [0.89, 7.76, 31.04], [-1.29, 2.83, 30.69], [4.0, 5.7, 30.41], [-0.21, 3.28, 30.08], [-3.73, 4.77, 30.26], [-5.89, 13.84, 30.02], [-0.59, 6.73, 29.47], [1.17, 4.93, 28.79], [0.29, 7.23, 28.54], [-1.8, 2.92, 28.14], [-7.34, 12.09, 28.25], [3.57, 5.88, 28.16], [-2.12, 6.31, 27.58], [2.85, 5.74, 27.01], [-0.07, 4.61, 26.65], [0.32, 3.35, 26.89], [-3.34, 4.34, 26.52], [0.66, 6.92, 25.94], [0.38, 9.33, 25.42], [-0.12, 1.33, 25.22], [2.15, 3.94, 25.31], [-1.83, 6.7, 25.12], [-1.51, 4.34, 24.65], [-1.06, 7.02, 24.05], [2.72, 5.95, 23.44], [2.01, 7.05, 23.68], [0.51, 3.28, 23.51], [0.33, 8.68, 23.09], [1.39, 3.18, 22.54], [-4.94, 14.75, 22.25], [0.53, 5.51, 22.11], [-1.96, 4.62, 22.28], [-1.05, 2.41, 21.34], [-2.41, 4.49, 21.03], [-8.07, 10.98, 20.6], [-1.08, 7.31, 19.99], [2.93, 4.67, 19.82], [-6.39, 12.7, 20.5], [2.08, 5.73, 20.19], [-3.7, 13.02, 31.02], [-5.81, 10.35, 31.04], [-3.52, 10.61, 30.69], [-2.7, 8.29, 30.41], [-2.45, 11.06, 30.08], [-5.96, 12.55, 30.26], [-3.66, 6.06, 30.02], [-7.29, 9.32, 29.47], [-5.54, 7.52, 28.79], [-6.41, 9.83, 28.54], [-4.03, 10.7, 28.14], [-0.64, 9.5, 28.25], [-3.13, 8.47, 28.16], [-4.36, 14.09, 27.58], [-3.85, 8.33, 27.01], [-2.3, 12.39, 26.65], [-1.92, 11.13, 26.89], [-5.57, 12.12, 26.52], [-6.04, 9.51, 25.94], [-6.32, 11.92, 25.42], [-2.32, 9.09, 25.18], [-4.55, 6.53, 25.27], [-4.08, 14.52, 25.31], [-3.8, 12.16, 24.69], [-7.92, 9.6, 24.17], [-4.03, 8.45, 23.51], [-4.77, 9.54, 23.78], [-1.9, 11.21, 23.67], [-6.5, 11.24, 23.2], [-1.03, 10.83, 22.74], [-2.68, 6.93, 22.27], [-6.21, 8.12, 22.07], [-4.37, 12.39, 22.23], [-3.39, 10.14, 21.79], [-4.0, 12.4, 20.93], [-1.86, 8.48, 20.31], [-7.22, 10.07, 21.14], [-5.2, 7.5, 19.74], [-0.39, 10.36, 20.51], [-4.58, 8.68, 20.16]], "relaxed_positions_A": [[-0.65, 10.29, 7.36], [-1.59, 7.69, 7.36], [-4.28, 8.47, 7.39], [-2.43, 5.88, 7.39], [-3.78, 6.84, 8.38], [-2.92, 9.43, 8.37], [-0.71, 8.69, 9.26], [-1.52, 6.1, 9.25], [-3.76, 5.34, 10.45], [-2.94, 7.94, 10.45], [-0.29, 7.11, 10.49], [-1.94, 9.71, 10.49], [-1.52, 6.09, 11.76], [-0.71, 8.68, 11.76], [-2.95, 9.47, 12.49], [-3.76, 6.88, 12.49], [-0.69, 10.24, 13.76], [-1.55, 7.65, 13.76], [-4.15, 8.43, 13.76], [-2.55, 5.84, 13.76], [-3.77, 6.86, 15.01], [-2.94, 9.47, 15.02], [-0.73, 8.71, 15.78], [-1.57, 6.07, 15.81], [-3.88, 5.31, 17.18], [-2.92, 7.91, 17.04], [-0.39, 7.15, 16.96], [-1.85, 9.78, 17.07], [-1.36, 6.02, 18.38], [-0.84, 8.61, 18.36], [-3.11, 9.69, 18.98], [-3.15, 7.21, 19.19], [-5.12, 10.29, 7.36], [-6.06, 7.69, 7.36], [-4.28, 13.66, 7.39], [-2.43, 11.07, 7.39], [-3.78, 12.03, 8.38], [-7.39, 9.43, 8.37], [-5.18, 8.69, 9.26], [-1.52, 11.28, 9.25], [-3.76, 10.53, 10.45], [-2.94, 13.13, 10.45], [-4.76, 7.11, 10.49], [-6.41, 9.71, 10.49], [-1.52, 11.28, 11.76], [-5.18, 8.68, 11.76], [-7.42, 9.47, 12.49], [-3.76, 12.06, 12.49], [-5.16, 10.24, 13.76], [-6.02, 7.65, 13.76], [-4.15, 13.62, 13.76], [-2.55, 11.03, 13.76], [-3.74, 12.09, 15.03], [-7.41, 9.48, 15.02], [-5.14, 8.74, 15.72], [-1.52, 11.3, 15.75], [-3.69, 10.58, 17.03], [-2.89, 13.15, 17.1], [-4.73, 7.15, 16.87], [-6.37, 9.7, 16.97], [-1.4, 11.48, 18.3], [-5.16, 8.65, 18.22], [-7.13, 9.68, 19.25], [-3.84, 12.12, 19.14], [3.82, 5.1, 7.36], [-6.06, 12.88, 7.36], [0.19, 3.29, 7.39], [-6.9, 11.07, 7.39], [0.68, 1.66, 8.38], [1.55, 4.25, 8.37], [-5.18, 13.88, 9.26], [-5.99, 11.28, 9.25], [-8.23, 10.53, 10.45], [1.53, 2.75, 10.45], [-4.76, 12.3, 10.49], [2.53, 4.52, 10.49], [-5.99, 11.28, 11.76], [-5.18, 13.87, 11.76], [1.52, 4.28, 12.49], [0.71, 1.69, 12.49], [3.78, 5.06, 13.76], [-6.02, 12.84, 13.76], [0.32, 3.25, 13.76], [-7.02, 11.03, 13.76], [0.72, 1.69, 15.03], [1.53, 4.26, 15.04], [-5.17, 13.9, 15.81], [-5.96, 11.32, 15.76], [-8.18, 10.51, 17.04], [1.56, 2.71, 17.15], [-4.71, 12.38, 17.05], [2.49, 4.54, 16.99], [-5.87, 11.24, 18.19], [-5.12, 14.11, 18.34], [1.15, 4.39, 18.89], [0.45, 1.41, 18.96], [-0.65, 5.1, 7.36], [-1.59, 2.51, 7.36], [0.19, 8.47, 7.39], [2.04, 5.88, 7.39], [0.68, 6.84, 8.38], [-2.92, 4.25, 8.37], [-0.71, 3.51, 9.26], [2.95, 6.1, 9.25], [0.71, 5.34, 10.45], [1.53, 7.94, 10.45], [-0.29, 1.93, 10.49], [-1.94, 4.52, 10.49], [2.95, 6.09, 11.76], [-0.71, 3.5, 11.76], [-2.95, 4.28, 12.49], [0.71, 6.88, 12.49], [-0.69, 5.06, 13.76], [-1.55, 2.46, 13.76], [0.32, 8.43, 13.76], [1.92, 5.84, 13.76], [0.71, 6.88, 15.04], [-2.98, 4.28, 15.06], [-0.73, 3.5, 15.81], [2.92, 6.11, 15.78], [0.66, 5.37, 17.02], [1.41, 7.94, 17.18], [-0.27, 1.89, 16.95], [-2.03, 4.5, 17.05], [2.9, 6.11, 18.3], [-0.77, 3.4, 18.26], [-2.62, 4.22, 19.18], [0.75, 6.95, 19.35], [-1.5, 5.23, 31.05], [0.86, 7.75, 31.08], [-1.32, 2.82, 30.73], [3.97, 5.69, 30.44], [-0.25, 3.27, 30.12], [-3.76, 4.76, 30.3], [-5.92, 13.84, 30.05], [-0.62, 6.72, 29.51], [1.14, 4.92, 28.82], [0.26, 7.22, 28.57], [-1.83, 2.91, 28.17], [-7.37, 12.08, 28.29], [3.54, 5.87, 28.19], [-2.16, 6.3, 27.61], [2.82, 5.73, 27.05], [-0.1, 4.6, 26.68], [0.28, 3.34, 26.93], [-3.37, 4.33, 26.56], [0.63, 6.91, 25.98], [0.35, 9.32, 25.46], [-0.15, 1.3, 25.27], [2.11, 3.92, 25.35], [-1.9, 6.68, 25.05], [-1.53, 4.31, 24.71], [-1.02, 6.96, 24.07], [2.72, 5.91, 23.47], [2.0, 7.0, 23.71], [0.57, 3.14, 23.49], [0.33, 8.67, 23.13], [1.53, 3.26, 22.59], [-4.96, 14.71, 22.27], [0.52, 5.46, 22.17], [-1.99, 4.55, 22.33], [-1.1, 2.35, 21.41], [-2.4, 4.45, 21.06], [-8.06, 10.99, 20.7], [-1.07, 7.4, 20.02], [2.94, 4.7, 19.87], [-6.38, 12.71, 20.48], [2.05, 5.75, 20.16], [-3.74, 13.01, 31.05], [-5.85, 10.34, 31.08], [-3.55, 10.6, 30.73], [-2.74, 8.28, 30.44], [-2.48, 11.05, 30.12], [-6.0, 12.55, 30.3], [-3.69, 6.06, 30.05], [-7.32, 9.31, 29.51], [-5.57, 7.51, 28.82], [-6.44, 9.82, 28.57], [-4.06, 10.69, 28.17], [-0.67, 9.49, 28.29], [-3.16, 8.47, 28.19], [-4.39, 14.08, 27.61], [-3.88, 8.32, 27.05], [-2.34, 12.38, 26.68], [-1.95, 11.12, 26.93], [-5.6, 12.12, 26.56], [-6.08, 9.5, 25.98], [-6.35, 11.91, 25.46], [-2.35, 9.07, 25.21], [-4.58, 6.51, 25.29], [-4.09, 14.5, 25.32], [-3.84, 12.12, 24.74], [-7.93, 9.57, 24.19], [-4.0, 8.42, 23.47], [-4.74, 9.47, 23.88], [-1.94, 11.22, 23.68], [-6.6, 11.31, 23.21], [-1.1, 10.73, 22.79], [-2.66, 6.88, 22.28], [-6.18, 8.08, 22.09], [-4.42, 12.35, 22.27], [-3.45, 10.14, 21.77], [-4.0, 12.39, 20.98], [-1.98, 8.47, 20.24], [-7.15, 10.07, 21.16], [-5.12, 7.35, 19.84], [-0.4, 10.24, 20.54], [-4.66, 8.65, 20.16]], "largest_force_eV_per_A": 0.068}, "notes_on_the_results": {"warnings": ["The joined cell has rearranged, moving an atom of C in Y₂C₃ by 1.4 Å, and another search could end elsewhere.", "Alone, the slab of Y₂C₃ has rearranged, moving an atom of C by 1.3 Å, much as in the joined cell. Its bare levels are that slab's, and the work is measured against it.", "In the joined cell, through much of the slab of Y₂C₃, some distances between neighbours have changed by about 0.4 Å beyond any strain, so it may no longer have the structure that is named."]}, "run_times": ["structure search with the learned potential PET-MAD and D3 (208 atoms): 1,215 s on 16 vCPUs (AMD EPYC).", "r²SCAN+rVV10 relaxation of a slab in our DFT code, 9 runs (80 to 208 atoms): 151 to 3,005 s each on 16 vCPUs (AMD EPYC, Intel Xeon).", "r²SCAN+rVV10 single point of a slab in our DFT code, 3 runs (208 atoms): 397 to 577 s each on 60 vCPUs (AMD EPYC).", "r²SCAN+rVV10 single point of a slab in our DFT code, 4 runs (80 to 128 atoms): 86 to 111 s each on 16 vCPUs (AMD EPYC, Intel Xeon)."]}